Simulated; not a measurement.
{"subject": "A step of wet etching: the Si–N bond of SiF₃–N(SiH₃)₂, attacked in water by OH⁻, with 4 further water molecules", "context": "The cluster is a free molecule that stands for one site of silicon nitride, with no lattice to hold it. The etchant is met in TMAH, KOH and ammonia baths. Clusters and etchants are crossed systematically, so this needn't be a workable etch, and one step's rate isn't a film's etch rate.", "cluster_smiles": "F[Si:1](F)(F)[N:2]([SiH3])[SiH3]", "etchant_smiles": "[OH-:3]", "numbered_atoms": "1 is the centre, 2 leaves it, and 3 or an atom like it attacks. Protons on N, O, S and halogens are free to move, so the names are of the starting forms.", "total_charge": -1, "method": {"search": "A learned potential (OrbMol-v2), with a correction for the solvent that we fitted to DFT, searched at random for the complexes, intermediates and saddles, with protons passing directly or by way of the other molecules. It kept only paths on which the named etchant breaks the named bond, though a water may bind the centre too, and which leave the cluster's other bonds whole. So an attack by another of the molecules, on another bond or on a capping group may be faster. Most of that search ran on a quicker network that we taught to copy the potential, which then refined the lowest. All structures are closed shells, so no path by way of radicals, or of the solid's own electrons and holes, was searched.", "structures_and_vibrations": "B3LYP-D4 in PySCF, in a C-PCM continuum of water with SMD's radii (but at least 2 Å for metals), then converged the lowest candidates, followed each saddle downhill to both its ends by relaxations in short steps, and gave the vibrations, by differences of its forces. Its basis is def2-SVP on H to F, and def2-TZVP on heavier atoms without the main groups' f functions, with diffuse functions on N, chalcogens and halogens. Every structure, vibration and energy here is from DFT or beyond. ", "energies": "Final energies are single points by PySCF, in the def2-TZVPD basis with density fitting, in SMD's continuum of water at 25 °C, with SMD18's radii for Br and I and at least 2 Å for each metal. Elements past Kr have def2's scalar-relativistic core potentials, and there is no other relativity, no spin–orbit coupling and no counterpoise correction. The second continuum is C-PCM, with 1.2 times the van der Waals radii (1.32 Å for H, and at least 2.4 Å for metals) and no surface tensions. The values in a vacuum are on the same structures. There most ions with two or more negative charges don't bind their last electrons, which only the basis holds in. CCSD(T) is a composite estimate of its basis limit in a vacuum, with ωB97M-V's solvation energy added: Hartree–Fock in quadruple zeta, MP2's correlation extrapolated from triple and quadruple zeta (both by PySCF), and Psi4's DLPNO-CCSD(T) less its local MP2 in triple zeta, with its normal cut-offs, but for a tight one on pairs and looser ones on triples. The bases are jun-cc-pV(n+d)Z for H, B to F and Al to Cl, cc-pwCVnZ for the d block, and aug-cc-pwCVnZ less its highest diffuse shell for the heavier p block, with core potentials from Cu on. The d block's outer cores and the heavier p block's d shells are correlated, and other cores are frozen. On 14 small reactions of ours, the local approximation was 0.014 eV (0.6% of their mean size) from canonical CCSD(T) on average, and at most 0.04 eV (3%), and bound every complex a little too weakly.", "charges_and_bond_orders": "Charges, Wiberg's bond orders (both in intrinsic atomic orbitals) and frontier levels are ωB97M-V's in SMD. Atoms are numbered by their lines in that point's own structure, and angles are in degrees.", "free_energies": "A free energy adds to each method's energy the zero-point and thermal terms of a rigid rotor and harmonic oscillator, with Grimme's free-rotor entropy for soft modes, at 1 mol/L. Each state is the lowest arrangement that was found for it, with no symmetry number or entropy of conformers, so values are for one bond. Changes of conformer and of hydrogen bonds, the moves of protons away from an intermediate's centre or within the reactants' and products' complexes, and a metal's uptake of water are all taken to be fast.", "barriers_and_rates": "The barrier is the largest rise in free energy along the path, from the separate reactants, their complex, or any intermediate that is reached before that rise's top. B3LYP-D4, with estimated thermal terms, judges which minima off the path are so reached. But where such a minimum seemed deep enough to raise the barrier, and its way in lay within about 30 kJ/mol of that top, ωB97M-V at 25 °C settles it for all methods. Every method's barrier is along the path that is lowest by ωB97M-V, which needn't be its own lowest. Rates are Eyring's, with no tunnelling or recrossing. The continuum is that of pure water at 25 °C at every temperature, which is a rough stand-in for a hot or concentrated bath, and its own entropy is counted in the energy. Bringing molecules together costs a gas's entropy here, so a barrier from the separate reactants probably grows too fast with temperature, by roughly 15 kJ/mol in 100 K, and these rates give no reliable activation energy."}, "known_errors": "These calculations missed their check against measurements, in every method. On 31 measured rates of molecules in water, ωB97M-V's barriers are 13 kJ/mol (17%) off on average, which is over a hundredfold in rate. It orders 49 of 53 clearly different pairs of molecules' rates rightly, but its differences are about as far off as the measured ones are large. Against 19 etch rates of Si, Ge and their compounds, each taken as one site's barrier, it's 27 kJ/mol (30%) off, and orders only 16 of 21 clear pairs rightly, so it doesn't predict selectivities. Its 22 activation energies are 30 kJ/mol (51%) too low on average. No molecule tested an oxidation, fluoride's attack on Si, or any bond of Si or Ge but Si–O, and nothing tested HfO₂, ZrO₂, a low-k film or any III–V compound but AlN. For Si–N bonds, ωB97M-V's barriers are 38 kJ/mol (40%) too low on average against six etch rates of silicon nitride, and they wrongly make it faster than silica in dilute HF. Water's own path also runs in such a bath, so a barrier above water's doesn't mean that this etchant slows the step. In our own tests, three new searches in place of the one, with an earlier and less thorough way of following them up, moved 102 barriers by 4 kJ/mol (6%) on average, 13 of them by over 10, and by at most 26. Converging and vibrating the structures again in a triple-zeta basis on every atom moved 21 smaller cases' barriers by 1.2 kJ/mol (1.4%) on average, and by at most 4. The forces leave out the grid's response. Adding it, on a finer grid, moved 34 structures' free energies by 0.3 kJ/mol on average (0.4% of a typical barrier), and by at most 3.", "separate_reactants": {"about": "The zero of every level is the cluster alone at 1 mol/L, and the etchant together with its waters at 1 mol/L, each in the continuum. The etchant's waters are arranged as in a further search, for forms with fewer hydrogen bonds, whose softer vibrations lower the free energy. ", "cluster": {"centre": "Si2", "centre's_charge": 2.08, "centre's_neighbours": [{"atoms": "Si2–N5", "group": "N(Si)(Si), which leaves", "length_ang": 1.675, "bond_order": 0.83, "charge": -1.36, "hydrogen_bonds_accepted": 0}, {"atoms": "Si2–F1", "group": "F", "length_ang": 1.591, "bond_order": 0.66, "charge": -0.56, "hydrogen_bonds_accepted": 0, "angle_from_the_leaving_atom": 114}, {"atoms": "Si2–F3", "group": "F", "length_ang": 1.592, "bond_order": 0.65, "charge": -0.56, "hydrogen_bonds_accepted": 0, "angle_from_the_leaving_atom": 110}, {"atoms": "Si2–F4", "group": "F", "length_ang": 1.592, "bond_order": 0.66, "charge": -0.56, "hydrogen_bonds_accepted": 0, "angle_from_the_leaving_atom": 114}], "highest_filled_eV": -10.519, "lowest_empty_eV": 0.73}, "etchant_with_its_waters": {"molecules": "OH⁻ + 4 H₂O", "highest_filled_eV": -9.997}}, "mechanism": "associative: the centre takes a new group, and the bond breaks afterwards", "lowest_path_found": [{"point": "the reactants' complex", "molecules": "Si₃H₆NF₃ + OH⁻ + 4 H₂O", "free_energy_at_25_C_kJ_per_mol": {"ωB97M-V": 37.7, "PBE0-D3(BJ)": 40.7, "r²SCAN-D4": 34.8, "LC-ωPBE-D3(BJ)": 42.6, "ωB97M-V in C-PCM": 37.5}, "energy_without_thermal_terms_by_ωB97M-V_kJ_per_mol": -26.5, "centre": "Si2", "centre's_charge": 2.04, "centre's_neighbours": [{"atoms": "Si2–N5", "group": "N(Si)(Si), which leaves", "length_ang": 1.682, "bond_order": 0.82, "charge": -1.35, "hydrogen_bonds_accepted": 0}, {"atoms": "Si2–F1", "group": "F", "length_ang": 1.593, "bond_order": 0.65, "charge": -0.56, "hydrogen_bonds_accepted": 0, "angle_from_the_leaving_atom": 118}, {"atoms": "Si2–F3", "group": "F", "length_ang": 1.59, "bond_order": 0.66, "charge": -0.56, "hydrogen_bonds_accepted": 0, "angle_from_the_leaving_atom": 116}, {"atoms": "Si2–F4", "group": "F", "length_ang": 1.61, "bond_order": 0.62, "charge": -0.58, "hydrogen_bonds_accepted": 0, "angle_from_the_leaving_atom": 107}], "imaginary_modes_counted_as_real_per_cm": ["6i"]}, {"point": "held point 1", "what": "No lower saddle was found for this part, in which Si2–O9 forms. In its place this is the structure relaxed with Si2–O9 held apart, from which DFT falls to the bonded side when it's let go.", "force_left_on_that_bond_eV_per_ang": 0.05, "free_energy_at_25_C_kJ_per_mol": {"ωB97M-V": 37.2, "PBE0-D3(BJ)": 37.5, "r²SCAN-D4": 34.5, "LC-ωPBE-D3(BJ)": 40.9, "ωB97M-V in C-PCM": 38.0}, "energy_without_thermal_terms_by_ωB97M-V_kJ_per_mol": -26.0, "note": "By ωB97M-V, with the thermal terms, it lies under a neighbouring minimum, and so is no barrier from that side.", "centre": "Si2", "centre's_charge": 2.06, "centre's_neighbours": [{"atoms": "Si2–N5", "group": "N(Si)(Si), which leaves", "length_ang": 1.677, "bond_order": 0.83, "charge": -1.35, "hydrogen_bonds_accepted": 0}, {"atoms": "Si2–F1", "group": "F", "length_ang": 1.597, "bond_order": 0.65, "charge": -0.57, "hydrogen_bonds_accepted": 0, "angle_from_the_leaving_atom": 112}, {"atoms": "Si2–F3", "group": "F", "length_ang": 1.587, "bond_order": 0.66, "charge": -0.56, "hydrogen_bonds_accepted": 0, "angle_from_the_leaving_atom": 114}, {"atoms": "Si2–F4", "group": "F", "length_ang": 1.593, "bond_order": 0.65, "charge": -0.56, "hydrogen_bonds_accepted": 0, "angle_from_the_leaving_atom": 115}, {"atoms": "Si2–O9", "group": "OH₂", "length_ang": 3.368, "bond_order": 0, "charge": -0.85, "hydrogen_bonds_accepted": 0, "angle_from_the_leaving_atom": 78}], "other_imaginary_modes_counted_as_real_per_cm": ["24i"]}, {"point": "intermediate 1", "what": "an adduct", "molecules": "Si₃H₈NOF₃ + OH⁻ + 3 H₂O", "free_energy_at_25_C_kJ_per_mol": {"ωB97M-V": 5.8, "PBE0-D3(BJ)": 1.0, "r²SCAN-D4": -8.8, "LC-ωPBE-D3(BJ)": 3.1, "ωB97M-V in C-PCM": 0.1}, "energy_without_thermal_terms_by_ωB97M-V_kJ_per_mol": -68.5, "centre": "Si2", "centre's_charge": 1.97, "centre's_neighbours": [{"atoms": "Si2–N5", "group": "N(Si)(Si), which leaves", "length_ang": 1.743, "bond_order": 0.72, "charge": -1.33, "hydrogen_bonds_accepted": 0}, {"atoms": "Si2–F1", "group": "F", "length_ang": 1.699, "bond_order": 0.5, "charge": -0.63, "hydrogen_bonds_accepted": 0, "angle_from_the_leaving_atom": 93}, {"atoms": "Si2–F3", "group": "F", "length_ang": 1.638, "bond_order": 0.6, "charge": -0.6, "hydrogen_bonds_accepted": 0, "angle_from_the_leaving_atom": 121}, {"atoms": "Si2–F4", "group": "F", "length_ang": 1.698, "bond_order": 0.5, "charge": -0.63, "hydrogen_bonds_accepted": 0, "angle_from_the_leaving_atom": 93}, {"atoms": "Si2–O9", "group": "OH₂", "length_ang": 1.713, "bond_order": 0.59, "charge": -0.75, "hydrogen_bonds_accepted": 0, "angle_from_the_leaving_atom": 122}], "imaginary_modes_counted_as_real_per_cm": ["161i"]}, {"point": "saddle 1", "what": "Between the two ends of its descents, H21 moves from O9 to O11 and H24 moves from O11 to O8.", "unstable_mode_per_cm": "441i", "that_mode_mostly_changes": ["O8–H24", "O11–H21", "O11–H24", "O9–H21"], "free_energy_at_25_C_kJ_per_mol": {"ωB97M-V": 9.8, "PBE0-D3(BJ)": 5.0, "r²SCAN-D4": -3.3, "LC-ωPBE-D3(BJ)": 8.2, "ωB97M-V in C-PCM": 2.4}, "energy_without_thermal_terms_by_ωB97M-V_kJ_per_mol": -60.2, "centre": "Si2", "centre's_charge": 1.97, "centre's_neighbours": [{"atoms": "Si2–N5", "group": "N(Si)(Si), which leaves", "length_ang": 1.73, "bond_order": 0.74, "charge": -1.34, "hydrogen_bonds_accepted": 0}, {"atoms": "Si2–F1", "group": "F", "length_ang": 1.637, "bond_order": 0.6, "charge": -0.6, "hydrogen_bonds_accepted": 0, "angle_from_the_leaving_atom": 123}, {"atoms": "Si2–F3", "group": "F", "length_ang": 1.647, "bond_order": 0.58, "charge": -0.58, "hydrogen_bonds_accepted": 1, "angle_from_the_leaving_atom": 121}, {"atoms": "Si2–F4", "group": "F", "length_ang": 1.694, "bond_order": 0.52, "charge": -0.62, "hydrogen_bonds_accepted": 0, "angle_from_the_leaving_atom": 93}, {"atoms": "Si2–O9", "group": "OH₂", "length_ang": 1.808, "bond_order": 0.48, "charge": -0.75, "hydrogen_bonds_accepted": 0, "angle_from_the_leaving_atom": 91}], "other_changing_bonds": [{"atoms": "O8–H24", "length_ang": 1.351, "bond_order": 0.32}, {"atoms": "O9–H21", "length_ang": 1.1, "bond_order": 0.54}, {"atoms": "O11–H21", "length_ang": 1.357, "bond_order": 0.3}, {"atoms": "O11–H24", "length_ang": 1.108, "bond_order": 0.54}]}, {"point": "intermediate 2", "what": "an adduct", "molecules": "Si₃H₇NOF₃⁻ + 4 H₂O", "free_energy_at_25_C_kJ_per_mol": {"ωB97M-V": -77.6, "PBE0-D3(BJ)": -71.6, "r²SCAN-D4": -72.9, "LC-ωPBE-D3(BJ)": -74.3, "ωB97M-V in C-PCM": -82.3}, "energy_without_thermal_terms_by_ωB97M-V_kJ_per_mol": -159.4, "centre": "Si2", "centre's_charge": 1.94, "centre's_neighbours": [{"atoms": "Si2–N5", "group": "N(Si)(Si), which leaves", "length_ang": 1.753, "bond_order": 0.7, "charge": -1.33, "hydrogen_bonds_accepted": 0}, {"atoms": "Si2–F1", "group": "F", "length_ang": 1.717, "bond_order": 0.47, "charge": -0.64, "hydrogen_bonds_accepted": 0, "angle_from_the_leaving_atom": 91}, {"atoms": "Si2–F3", "group": "F", "length_ang": 1.65, "bond_order": 0.58, "charge": -0.61, "hydrogen_bonds_accepted": 0, "angle_from_the_leaving_atom": 119}, {"atoms": "Si2–F4", "group": "F", "length_ang": 1.724, "bond_order": 0.47, "charge": -0.64, "hydrogen_bonds_accepted": 0, "angle_from_the_leaving_atom": 91}, {"atoms": "Si2–O9", "group": "OH", "length_ang": 1.668, "bond_order": 0.71, "charge": -0.9, "hydrogen_bonds_accepted": 1, "angle_from_the_leaving_atom": 124}], "imaginary_modes_counted_as_real_per_cm": ["6i"]}, {"point": "saddle 2", "what": "Between the two ends of its descents, Si2–N5 breaks, H19 moves from O8 to O12 and H26 moves from O12 to N5.", "unstable_mode_per_cm": "776i", "that_mode_mostly_changes": ["O12–H26", "N5–H26"], "free_energy_at_25_C_kJ_per_mol": {"ωB97M-V": 4.4, "PBE0-D3(BJ)": 1.9, "r²SCAN-D4": -4.8, "LC-ωPBE-D3(BJ)": 2.4, "ωB97M-V in C-PCM": 0.4}, "energy_without_thermal_terms_by_ωB97M-V_kJ_per_mol": -64.1, "centre": "Si2", "centre's_charge": 1.98, "centre's_neighbours": [{"atoms": "Si2–N5", "group": "NH(Si)(Si), which leaves", "length_ang": 1.959, "bond_order": 0.47, "charge": -1.2, "hydrogen_bonds_accepted": 0}, {"atoms": "Si2–F1", "group": "F", "length_ang": 1.64, "bond_order": 0.58, "charge": -0.58, "hydrogen_bonds_accepted": 0, "angle_from_the_leaving_atom": 88}, {"atoms": "Si2–F3", "group": "F", "length_ang": 1.679, "bond_order": 0.55, "charge": -0.63, "hydrogen_bonds_accepted": 0, "angle_from_the_leaving_atom": 176}, {"atoms": "Si2–F4", "group": "F", "length_ang": 1.642, "bond_order": 0.58, "charge": -0.59, "hydrogen_bonds_accepted": 0, "angle_from_the_leaving_atom": 88}, {"atoms": "Si2–O8", "group": "OH", "length_ang": 1.647, "bond_order": 0.74, "charge": -0.9, "hydrogen_bonds_accepted": 1, "angle_from_the_leaving_atom": 92}], "other_changing_bonds": [{"atoms": "N5–H26", "length_ang": 1.208, "bond_order": 0.51}, {"atoms": "O12–H26", "length_ang": 1.33, "bond_order": 0.33}]}, {"point": "the products' complex", "molecules": "SiH₂O₂F₃⁻ + Si₂H₇N + 3 H₂O", "free_energy_at_25_C_kJ_per_mol": {"ωB97M-V": -93.7, "PBE0-D3(BJ)": -85.3, "r²SCAN-D4": -90.6, "LC-ωPBE-D3(BJ)": -87.9, "ωB97M-V in C-PCM": -98.9}, "energy_without_thermal_terms_by_ωB97M-V_kJ_per_mol": -175.2, "centre": "Si2", "centre's_charge": 1.99, "centre's_neighbours": [{"atoms": "Si2–N5", "group": "NH(Si)(Si), which leaves", "length_ang": 3.877, "bond_order": 0, "charge": -1.17, "hydrogen_bonds_accepted": 1}, {"atoms": "Si2–F1", "group": "F", "length_ang": 1.71, "bond_order": 0.51, "charge": -0.65, "hydrogen_bonds_accepted": 0}, {"atoms": "Si2–F3", "group": "F", "length_ang": 1.717, "bond_order": 0.47, "charge": -0.61, "hydrogen_bonds_accepted": 2}, {"atoms": "Si2–F4", "group": "F", "length_ang": 1.64, "bond_order": 0.59, "charge": -0.61, "hydrogen_bonds_accepted": 0}, {"atoms": "Si2–O8", "group": "OH", "length_ang": 1.674, "bond_order": 0.69, "charge": -0.89, "hydrogen_bonds_accepted": 1}, {"atoms": "Si2–O10", "group": "OH", "length_ang": 1.664, "bond_order": 0.71, "charge": -0.91, "hydrogen_bonds_accepted": 0}]}], "barrier": {"at_25_C_kJ_per_mol": {"ωB97M-V": 81.9, "PBE0-D3(BJ)": 73.5, "r²SCAN-D4": 68.1, "LC-ωPBE-D3(BJ)": 76.7, "ωB97M-V in C-PCM": 82.7}, "range_over_the_methods_kJ_per_mol": 14.6, "that_range_as_percent_of_ωB97M-V's_barrier": 18, "by_ωB97M-V_it_runs": "from intermediate 2 to saddle 2", "its_parts_by_ωB97M-V_kJ_per_mol": {"energy_in_a_vacuum": 106.4, "the_continuum": -11.1, "zero_point_energy": -13.0, "thermal_enthalpy": -0.9, "minus_T_times_entropy": 0.6}, "the_same_rise_by_the_structures'_B3LYP-D4_kJ_per_mol": 80.0}, "rates": [{"celsius": 25, "barrier_by_ωB97M-V_kJ_per_mol": 81.9, "log10_of_the_rate_per_second_with_1_mol_per_L_of_etchant": {"ωB97M-V": -1.6, "PBE0-D3(BJ)": -0.1, "r²SCAN-D4": 0.9, "LC-ωPBE-D3(BJ)": -0.6, "ωB97M-V in C-PCM": -1.7}}, {"celsius": 80, "barrier_by_ωB97M-V_kJ_per_mol": 82.1, "log10_of_the_rate_per_second_with_1_mol_per_L_of_etchant": {"ωB97M-V": 0.7, "PBE0-D3(BJ)": 2.0, "r²SCAN-D4": 2.8, "LC-ωPBE-D3(BJ)": 1.5, "ωB97M-V in C-PCM": 0.6}}], "another_path": {"mechanism": "associative: the centre takes a new group, and the bond breaks afterwards", "points": ["the reactants' complex", {"point": "held point 2", "what": "No lower saddle was found for this part, in which Si2–O12 forms and H19 moves from O12 to O8. In its place this is the structure relaxed with Si2–O12 held apart, from which DFT falls to the bonded side when it's let go.", "force_left_on_that_bond_eV_per_ang": 0.1, "free_energy_at_25_C_kJ_per_mol": {"ωB97M-V": 43.2, "PBE0-D3(BJ)": 44.6, "r²SCAN-D4": 40.0, "LC-ωPBE-D3(BJ)": 47.3, "ωB97M-V in C-PCM": 40.9}, "energy_without_thermal_terms_by_ωB97M-V_kJ_per_mol": -23.3, "centre": "Si2", "centre's_charge": 2.06, "centre's_neighbours": [{"atoms": "Si2–N5", "group": "N(Si)(Si), which leaves", "length_ang": 1.676, "bond_order": 0.83, "charge": -1.35, "hydrogen_bonds_accepted": 0}, {"atoms": "Si2–F1", "group": "F", "length_ang": 1.597, "bond_order": 0.64, "charge": -0.57, "hydrogen_bonds_accepted": 0, "angle_from_the_leaving_atom": 110}, {"atoms": "Si2–F3", "group": "F", "length_ang": 1.588, "bond_order": 0.66, "charge": -0.56, "hydrogen_bonds_accepted": 0, "angle_from_the_leaving_atom": 114}, {"atoms": "Si2–F4", "group": "F", "length_ang": 1.591, "bond_order": 0.65, "charge": -0.56, "hydrogen_bonds_accepted": 0, "angle_from_the_leaving_atom": 116}, {"atoms": "Si2–O12", "group": "OH₂", "length_ang": 3.367, "bond_order": 0, "charge": -0.8, "hydrogen_bonds_accepted": 1, "angle_from_the_leaving_atom": 81}]}, "intermediate 2", "saddle 2", "the products' complex"], "barrier_at_25_C_kJ_per_mol": {"ωB97M-V": 81.9, "PBE0-D3(BJ)": 73.5, "r²SCAN-D4": 68.1, "LC-ωPBE-D3(BJ)": 76.7, "ωB97M-V in C-PCM": 82.7}}, "net_reaction": {"about": "That bond's reaction with the neutral reagent, between separate molecules in the continuum with no explicit water, each at 1 mol/L but for water, which is pure. Against eight measured equilibria, ωB97M-V's net reactions are 28 kJ/mol (109%) too favourable for the four in which HF replaces a borate's OH, and 6 (47%) off on average for the rest.", "smiles": "F[Si](F)(F)N([SiH3])[SiH3] + O >> O[Si](F)(F)F + [SiH3]N[SiH3]", "free_energy_at_25_C_kJ_per_mol": {"ωB97M-V": -38.2, "PBE0-D3(BJ)": -36.5, "r²SCAN-D4": -42.2, "LC-ωPBE-D3(BJ)": -33.6, "CCSD(T)": -39.1, "ωB97M-V in C-PCM": -42.2}, "energy_without_thermal_terms_by_ωB97M-V_kJ_per_mol": -18.8}, "other_saddles_or_held_points": {"about": "These are the structures' own B3LYP-D4 energies, with no thermal terms, above the reactants' complex. None is on the paths above.", "list": [{"between": ["the products' complex", "an adduct"], "is_a_saddle": true, "energy_kJ_per_mol": -102.1, "changing_bonds_ang": ["Si–N 2.46"]}, {"between": ["intermediate 2", "an adduct"], "is_a_saddle": true, "energy_kJ_per_mol": -81.6, "changing_bonds_ang": ["Si–O 2.47"]}, {"between": ["an adduct", "an adduct"], "is_a_saddle": true, "energy_kJ_per_mol": -46.0, "changing_bonds_ang": ["N–H 1.46", "O–H 1.05", "O–H 1.11", "O–H 1.46"]}, {"between": ["the products' complex", "an adduct"], "is_a_saddle": true, "energy_kJ_per_mol": -41.0, "changing_bonds_ang": ["Si–N 1.95", "N–H 1.23", "O–H 1.54", "O–H 1.29", "O–H 1.02"]}, {"between": ["an adduct", "an adduct"], "is_a_saddle": true, "energy_kJ_per_mol": -34.9, "changing_bonds_ang": ["O–H 1.45", "O–H 1.11", "O–H 1.35", "O–H 1.05"]}, {"between": ["an adduct", "an adduct"], "is_a_saddle": true, "energy_kJ_per_mol": -31.7, "changing_bonds_ang": ["N–H 1.23", "O–H 1.31"]}]}, "starts_in_the_search": 7504, "doubts": ["Some of these results are doubtful; see the notes after them."], "series": ["Si–N(SiH₃)₂, with NH₂ or F on the centre, in which what changes is the number of F groups on the centre", "SiF₃ bound to N, in which what changes is the group that leaves", "SiF₃ bound to SiH₃ through a bridge, in which what changes is the bridge", "SiF₃–N(SiH₃)₂ with each etchant"], "structures_ang": {"the separate cluster": ["F -1.927 -1.935 0.408", "Si -1.650 -0.385 0.175", "F -2.467 0.034 -1.125", "F -2.358 0.335 1.406", "N -0.030 0.000 -0.006", "Si 1.137 -0.373 1.275", "Si 0.601 0.782 -1.466", "H 1.771 0.876 1.752", "H 2.174 -1.291 0.753", "H 0.373 -1.018 2.368", "H 2.046 0.982 -1.212", "H 0.401 -0.089 -2.646", "H -0.073 2.082 -1.682"], "the reactants' complex": ["F -0.305 1.947 -1.007", "Si 0.269 0.832 -1.989", "F 1.850 0.966 -2.089", "F -0.231 1.394 -3.413", "N -0.336 -0.730 -1.836", "Si -1.948 -1.118 -2.453", "Si 0.544 -2.090 -1.136", "O -0.349 -1.999 3.229", "O -0.924 0.193 1.924", "O -0.601 2.778 2.493", "O 1.195 0.319 0.535", "O 1.910 2.895 1.050", "H -2.529 -2.146 -1.558", "H -1.881 -1.651 -3.833", "H -2.769 0.113 -2.428", "H 0.164 -3.266 -1.961", "H 0.139 -2.368 0.258", "H 2.001 -1.875 -1.237", "H -0.593 -1.161 2.710", "H -0.772 1.809 2.288", "H -1.653 0.036 1.307", "H 0.256 2.954 2.056", "H -0.004 -2.606 2.558", "H 0.330 0.234 1.115", "H 1.845 -0.284 0.921", "H 2.670 2.881 1.650", "H 1.727 1.941 0.845"], "held point 1": ["F -2.464 -0.737 -2.431", "Si -1.045 -0.820 -1.701", "F -0.350 -2.124 -2.281", "F -1.429 -1.127 -0.187", "N -0.151 0.580 -1.931", "Si 1.521 0.634 -2.514", "Si -0.886 2.157 -1.586", "O 1.607 0.828 1.547", "O 1.780 -1.493 0.004", "O -0.138 -0.414 2.993", "O 0.358 -2.781 2.061", "O -2.302 0.805 2.160", "H 1.865 -0.649 -3.156", "H 1.576 1.739 -3.503", "H 2.455 0.951 -1.414", "H -1.129 2.894 -2.846", "H 0.047 2.929 -0.733", "H -2.162 1.906 -0.879", "H 0.914 0.387 2.158", "H -2.434 0.450 1.269", "H 1.274 -2.055 0.633", "H -0.004 -0.326 3.947", "H 1.776 -0.616 0.451", "H 0.129 -1.872 2.473", "H -0.493 -3.166 1.805", "H -1.474 0.327 2.501", "H 1.159 1.592 1.157"], "intermediate 1": ["F 1.110 1.797 -1.229", "Si 0.922 0.135 -1.529", "F 1.885 0.281 -2.846", "F 0.881 -1.546 -1.761", "N -0.809 0.277 -1.671", "Si -1.753 -1.157 -2.031", "Si -1.524 1.879 -1.717", "O 1.735 1.366 1.934", "O 1.689 -0.155 -0.026", "O 0.482 -0.492 3.079", "O 1.370 -2.154 1.408", "O -1.671 -0.009 1.594", "H -1.644 -2.183 -0.969", "H -3.177 -0.743 -2.103", "H -1.402 -1.765 -3.337", "H -1.386 2.602 -0.431", "H -2.975 1.710 -1.979", "H -0.971 2.716 -2.808", "H 1.141 2.126 1.836", "H -0.894 -0.199 2.200", "H 1.597 -1.084 0.488", "H 0.478 -0.627 4.036", "H 1.735 0.594 0.730", "H 2.211 -2.541 1.694", "H 1.028 -1.564 2.203", "H -1.279 0.067 0.711", "H 1.220 0.669 2.523"], "saddle 1": ["F 1.957 0.317 -1.544", "Si 0.409 -0.205 -1.436", "F -0.751 0.964 -1.432", "F 0.312 -0.258 -3.126", "N -0.016 -1.873 -1.263", "Si -0.821 -2.686 -2.588", "Si 0.444 -2.776 0.163", "O -0.335 2.658 2.319", "O 0.560 -0.018 0.356", "O 1.987 1.824 1.523", "O -1.360 0.500 1.787", "O -0.861 3.597 -0.131", "H -1.921 -1.860 -3.140", "H 0.097 -3.073 -3.687", "H -1.423 -3.931 -2.047", "H 1.854 -2.530 0.543", "H -0.430 -2.521 1.334", "H 0.319 -4.216 -0.181", "H -0.547 3.078 3.164", "H 1.220 0.663 0.714", "H -0.338 0.142 0.970", "H 1.144 2.242 1.911", "H 2.354 2.489 0.922", "H -0.959 1.476 2.124", "H -1.365 -0.088 2.557", "H -0.691 3.320 0.813", "H -0.840 2.762 -0.626"], "intermediate 2": ["F 1.472 1.789 -1.503", "Si 1.052 0.124 -1.531", "F 1.782 0.002 -3.005", "F 0.681 -1.557 -1.624", "N -0.653 0.523 -1.459", "Si -1.833 -0.733 -1.706", "Si -1.121 2.182 -1.196", "O 1.644 1.554 1.914", "O 2.011 -0.111 -0.186", "O -0.780 0.547 2.653", "O 1.953 -2.441 1.238", "O -0.647 -2.098 1.995", "H -1.879 -1.743 -0.618", "H -3.174 -0.092 -1.738", "H -1.668 -1.444 -2.997", "H -0.535 2.764 0.036", "H -2.597 2.207 -1.016", "H -0.819 3.078 -2.341", "H 1.560 2.457 1.573", "H -0.724 -1.133 2.212", "H 1.999 -1.013 0.219", "H -1.468 1.020 2.160", "H 1.830 0.996 1.114", "H 1.006 -2.381 1.526", "H 2.006 -3.257 0.719", "H -1.171 -2.209 1.186", "H 0.074 0.969 2.376"], "saddle 2": ["F -1.694 -1.681 0.554", "Si -0.125 -1.632 1.031", "F -0.552 -2.241 2.536", "F 0.777 -2.977 0.759", "N 0.346 -1.042 -0.777", "Si -0.889 -1.333 -2.030", "Si 1.993 -1.498 -1.293", "O 0.491 -0.262 1.706", "O -0.966 2.971 1.408", "O -0.879 1.151 3.629", "O -0.993 2.555 -2.248", "O 0.551 1.436 -0.318", "H -0.237 -1.073 -3.339", "H -1.337 -2.742 -2.005", "H -2.020 -0.401 -1.860", "H 2.414 -0.539 -2.341", "H 2.910 -1.393 -0.140", "H 1.999 -2.865 -1.860", "H 0.648 0.494 1.070", "H -0.972 2.431 2.225", "H -0.407 2.450 0.782", "H -0.268 1.411 4.334", "H -0.352 0.559 3.042", "H -1.869 2.157 -2.132", "H -0.439 2.147 -1.529", "H 0.434 0.158 -0.663", "H 1.437 1.761 -0.539"], "the products' complex": ["F -0.800 3.430 -2.093", "Si -1.197 1.975 -1.286", "F -1.619 0.514 -0.489", "F -2.746 2.113 -1.805", "N 0.453 -0.013 1.605", "Si 0.193 -1.492 2.477", "Si 1.461 1.322 2.076", "O -0.139 1.099 -2.244", "O 0.345 -3.187 -1.500", "O -0.791 2.608 0.198", "O -2.225 -2.093 -1.256", "O 1.519 -0.770 -1.045", "H -0.723 -1.340 3.641", "H -0.397 -2.494 1.559", "H 1.502 -1.971 2.983", "H 2.523 0.755 2.946", "H 0.742 2.368 2.848", "H 2.095 1.956 0.896", "H 0.334 1.637 -2.896", "H -2.019 -1.170 -1.018", "H 0.825 -2.328 -1.368", "H -0.443 3.510 0.160", "H -0.347 0.264 1.021", "H 0.553 -3.455 -2.407", "H -1.344 -2.518 -1.362", "H 1.288 -0.594 -0.107", "H 0.957 -0.126 -1.534"], "held point 2": ["F -2.278 -0.871 2.578", "Si -1.094 -0.909 1.507", "F -0.759 -2.446 1.285", "F -1.776 -0.397 0.164", "N 0.212 -0.006 2.043", "Si 1.919 -0.406 1.795", "Si -0.055 1.478 2.979", "O 0.185 0.858 -2.205", "O -1.153 -2.693 -2.297", "O -0.079 2.715 -0.395", "O -2.027 -0.153 -3.113", "O 0.973 -1.348 -1.115", "H 2.083 -1.858 1.589", "H 2.505 0.378 0.689", "H 2.597 -0.002 3.054", "H 0.050 1.193 4.429", "H 0.992 2.450 2.594", "H -1.404 1.995 2.663", "H 0.731 -0.458 -1.561", "H -1.561 -1.870 -2.650", "H -0.340 -2.351 -1.859", "H 0.775 2.780 0.055", "H 0.053 1.997 -1.104", "H -2.060 -0.010 -4.069", "H -1.154 0.283 -2.803", "H 1.903 -1.504 -1.330", "H 0.762 1.156 -2.922"]}, "notes_on_the_results": {"doubts": ["For intermediate 1: a further imaginary mode of 161i cm⁻¹ remained, though it was pushed along that mode and relaxed again."]}, "run_times": ["search by a learned potential (OrbMol-v2) plus a model of solvation (27 atoms): 581 s on 32 vCPUs (AMD EPYC).", "convergence of saddles, with the descents to their ends, by B3LYP-D4 in C-PCM water, in PySCF, 10 runs (27 atoms): 348 to 990 s each on 8 vCPUs (AMD EPYC, Intel Xeon).", "relaxation of the lowest candidates by B3LYP-D4 in C-PCM water, in PySCF, 5 runs (27 atoms): 186 to 522 s each on 8 vCPUs (Intel Xeon).", "vibrations by B3LYP-D4 in C-PCM water, in PySCF, 8 runs (27 atoms): 398 to 812 s each on 32 vCPUs (AMD EPYC, Intel Xeon).", "def2-TZVPD single points in PySCF, in four functionals in SMD water, and in ωB97M-V also in C-PCM and a vacuum, 17 runs (3 to 27 atoms): 18 to 2,241 s each on 4 vCPUs (AMD EPYC, Intel Xeon).", "search by a learned potential (OrbMol-v2) plus a model of solvation, 2 runs (13 to 14 atoms): 105 to 384 s each on 16 vCPUs (AMD EPYC).", "relaxation of the lowest candidates by B3LYP-D4 in C-PCM water, in PySCF, 5 runs (3 to 14 atoms): 16 to 225 s each on 4 vCPUs (AMD EPYC).", "vibrations by B3LYP-D4 in C-PCM water, in PySCF (13 atoms): 154 s on 16 vCPUs (Intel Xeon).", "search by a learned potential (OrbMol-v2) plus a model of solvation, with no result as it stopped with an error: 64 s on 16 vCPUs (AMD EPYC).", "vibrations by B3LYP-D4 in C-PCM water, in PySCF, 4 runs (3 to 14 atoms): 7 to 258 s each on 4 vCPUs (AMD EPYC, Intel Xeon).", "search by a learned potential (OrbMol-v2) plus a model of solvation, 3 runs (3 to 10 atoms): 10 to 133 s each on 4 vCPUs (AMD EPYC)."]}